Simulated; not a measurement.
{"series": "Loss of a proton from Ag(I) with 1 × malonate, at a net charge of q", "what_changes": "the net charge q, by protons", "about": "These values are gathered from the members' own records, and the series may have further members that aren't given here. A pair of members is compared in the methods that have both. The methods disagree on it if two put it in opposite orders, each by more than any stated margin, and it's otherwise too close to tell if one is within that margin. Signs are counted likewise. A percentage is null where the mean size is within the margin. Agreement between methods doesn't show that they're right.", "quantities": [{"quantity": "pKa, with 12 outer waters", "methods_and_checks": ["Single points in def2-TZVPD and SMD water, with any CCSD(T) in a local approximation (DLPNO) and near its basis limit, on B3LYP-D4's structures and vibrations of the lowest forms that a learned potential proposed, at 25 °C. Any CCSD(T) has ωB97M-V's outer waters. All methods share their arrangements, which scatter by about 6 kJ/mol a solute, so small differences between members may be chance. Against 183 pKa values of complexes and oxoacids that were measured, or follow from measured constants, ωB97M-V's values with 12 outer waters were 1.6 powers of ten off on average (26% of their mean size), with a mean error of −0.3. The other methods' average misses were: PBE0-D3(BJ) 2.2, r²SCAN-D4 2.6, CCSD(T) 2.1 (on 81). Between like-charged cases that differ only in the ion or the ligand, the 1548 changes were off by 55% of their measured mean size, and 90% of the 1221 of a power of ten or more had the right sign. Within one oxidation state, the 563 changes were off by 80% of their measured mean size, and 85% of the 362 of a power of ten or more had the right sign. The check of ωB97M-V, whose marks were 2 powers of ten, 50% and 85%, was missed. "], "members": [{"member": "q = 0", "note": "[Ag(C₃H₃O₄)(H₂O)₃] ⇌ [Ag(C₃H₂O₄)(H₂O)]⁻ + 2 H₂O + H⁺.", "ωB97M-V": 3.1, "PBE0-D3(BJ)": 0.1, "r²SCAN-D4": 0.9}, {"member": "q = −1", "note": "[Ag(C₃H₂O₄)(H₂O)]⁻ ⇌ [Ag(C₃H₂O₄)(OH)]²⁻ + H⁺.", "ωB97M-V": 11.3, "PBE0-D3(BJ)": 11.2, "r²SCAN-D4": 9.2}], "agreement": {"margin": 0.5, "all methods": {"on_each_member's_sign": {"agree": 1, "disagree": 0, "too_close_to_tell": 1}, "on_each_pair's_order": {"agree": 1, "disagree": 0}}, "PBE0-D3(BJ) against ωB97M-V": {"on_each_member's_sign": {"agree": 1, "disagree": 0, "too_close_to_tell": 1}, "on_each_pair's_order": {"agree": 1, "disagree": 0}, "mean_difference": -1.55, "mean_absolute_difference_as_percent_of_the_mean_size": 21.5, "mean_absolute_difference_in_changes_between_members_as_percent_of_their_mean_size": 35.4}, "r²SCAN-D4 against ωB97M-V": {"on_each_member's_sign": {"agree": 2, "disagree": 0}, "on_each_pair's_order": {"agree": 1, "disagree": 0}, "mean_difference": -2.15, "mean_absolute_difference_as_percent_of_the_mean_size": 29.9, "mean_absolute_difference_in_changes_between_members_as_percent_of_their_mean_size": 1.2}}}, {"quantity": "pKa, with no outer waters", "methods_and_checks": ["Single points in def2-TZVPD and SMD water, with any CCSD(T) in a local approximation (DLPNO) and near its basis limit, on B3LYP-D4's structures and vibrations of the lowest forms that a learned potential proposed, at 25 °C. Each species' form was chosen by ωB97M-V, allowing for outer waters, and so needn't be its lowest without them, or in another method. Against 184 pKa values of complexes and oxoacids that were measured, or follow from measured constants, ωB97M-V's values with no outer waters were 3.7 powers of ten off on average (61% of their mean size), with a mean error of −1.6. The other methods' average misses were: PBE0-D3(BJ) 3.7, r²SCAN-D4 3.6, LC-ωPBE-D3(BJ) 3.8, CCSD(T) 4.3 (on 98). Between like-charged cases that differ only in the ion or the ligand, the 1583 changes were off by 91% of their measured mean size, and 87% of the 1256 of a power of ten or more had the right sign. Within one oxidation state, the 564 changes were off by 118% of their measured mean size, and 85% of the 363 of a power of ten or more had the right sign. The check of ωB97M-V, whose marks were 2 powers of ten, 50% and 85%, was missed. "], "members": [{"member": "q = 0", "note": "[Ag(C₃H₃O₄)(H₂O)₂] ⇌ [Ag(C₃H₂O₄)(H₂O)₂]⁻ + H⁺.", "ωB97M-V": 7.1, "PBE0-D3(BJ)": 10.6, "r²SCAN-D4": 9.0, "LC-ωPBE-D3(BJ)": 10.3, "CCSD(T)": 9.8}, {"member": "q = −1", "note": "[Ag(C₃H₂O₄)(H₂O)₂]⁻ ⇌ [Ag(C₃H₂O₄)(OH)]²⁻ + H₂O + H⁺.", "ωB97M-V": 11.3, "PBE0-D3(BJ)": 12.5, "r²SCAN-D4": 11.0, "LC-ωPBE-D3(BJ)": 13.0, "CCSD(T)": 11.3}], "agreement": {"margin": 0.5, "all methods": {"on_each_member's_sign": {"agree": 2, "disagree": 0}, "on_each_pair's_order": {"agree": 1, "disagree": 0}}, "PBE0-D3(BJ) against ωB97M-V": {"on_each_member's_sign": {"agree": 2, "disagree": 0}, "on_each_pair's_order": {"agree": 1, "disagree": 0}, "mean_difference": 2.35, "mean_absolute_difference_as_percent_of_the_mean_size": 25.5, "mean_absolute_difference_in_changes_between_members_as_percent_of_their_mean_size": 54.8}, "r²SCAN-D4 against ωB97M-V": {"on_each_member's_sign": {"agree": 2, "disagree": 0}, "on_each_pair's_order": {"agree": 1, "disagree": 0}, "mean_difference": 0.8, "mean_absolute_difference_as_percent_of_the_mean_size": 12.0, "mean_absolute_difference_in_changes_between_members_as_percent_of_their_mean_size": 52.4}, "LC-ωPBE-D3(BJ) against ωB97M-V": {"on_each_member's_sign": {"agree": 2, "disagree": 0}, "on_each_pair's_order": {"agree": 1, "disagree": 0}, "mean_difference": 2.45, "mean_absolute_difference_as_percent_of_the_mean_size": 26.6, "mean_absolute_difference_in_changes_between_members_as_percent_of_their_mean_size": 35.7}, "CCSD(T) against ωB97M-V": {"on_each_member's_sign": {"agree": 2, "disagree": 0}, "on_each_pair's_order": {"agree": 1, "disagree": 0}, "mean_difference": 1.35, "mean_absolute_difference_as_percent_of_the_mean_size": 14.7, "mean_absolute_difference_in_changes_between_members_as_percent_of_their_mean_size": 64.3}}}]}